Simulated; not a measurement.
{"formula": "BaSrAu", "space_group": "P3m1", "property": "electric field gradients and quadrupole couplings", "method": {"name": "r²SCAN+rVV10", "program": "dft", "known_error": "These runs use the DFT code's usual PAW data, as the ground state did."}, "notes": ["The gradients are for atoms at rest. Vzz is the tensor's principal value of largest size. A coupling is the size of eQVzz/h, for the isotope's tabulated quadrupole moment Q (Stone, IAEA, INDC(NDS)-0833, 2021).", "Spin–orbit coupling is left out, which can move the gradients at and beside Au. In our tests it moved some heavy elements' by next to nothing, and Bi's in Bi₂Se₃ by over half.", "The gradients are those of the magnetic state, whose order, uneven filling of the orbitals or slight distortion can give a site a gradient or an asymmetry that the structure's symmetry forbids. Where it makes a site's atoms differ, the largest is given. An NQR line leaves out the hyperfine field of that order, which would split it."], "caution": "Some of these results are doubtful; see the notes after them.", "structure": {"cell": {"a": 4.595, "c": 7.372}, "sites": [["Ba", "1a", 0, 0, 0], ["Sr", "1b", "1/3", "2/3", 0.4739], ["Au", "1c", "2/3", "1/3", 0.2497]], "relaxed_in": "r²SCAN+rVV10", "starting_structure": "a calculated one from the Alexandria database"}, "values": {"sites": {"Ba": {"Vzz_1e21_V_per_m2": -1.28, "asymmetry": 0.0, "isotope": "137Ba", "quadrupole_coupling_size_MHz": 7.29, "highest_NQR_line_MHz": 3.65}, "Sr": {"Vzz_1e21_V_per_m2": 0.9, "asymmetry": 0.0, "isotope": "87Sr", "quadrupole_coupling_size_MHz": 6.65, "highest_NQR_line_MHz": 1.11}, "Au": {"Vzz_1e21_V_per_m2": 2.17, "asymmetry": 0.0, "Vzz_axis": "along c", "isotope": "197Au", "quadrupole_coupling_size_MHz": 28.6, "highest_NQR_line_MHz": 14.3}}}, "ground_state": {"method": "r²SCAN+rVV10", "program": "dft", "energy_above_hull_meV_per_atom": 51, "magnetic_order": "ferromagnetic", "kind_of_order_is_decided_in_this_method": false}, "notes_on_the_results": {"notes": ["By Löwdin's projections in the DFT code, Au's d orbitals hold 9.69 electrons, and dxy + dx²−y² − (dxz + dyz)/2 − dz² is −0.01, with z along the axis of Vzz. These counts move charge from anions to cations, so they compare only between sites with like neighbours, and to about 0.03 electron. A positive imbalance makes Vzz more positive, but uneven p orbitals, which aren't counted, often outweigh it.", "The gradient at Au is less sure than the known error says. Those of linear gold(I) were 11 to 38% too small, and those of square-planar gold(III) up to 1.9 mm/s off, most of all where the measured one is near zero.", "At Ba and Sr, a coarser mesh of k-points may change the gradient by up to a quarter, or by 0.04 × 10²¹ V/m² where it is small.", "The remaining notes are on the crystal's structure and ground state.", "Another structure of this formula, one built by analogy with a form of SrCaAu, in space group Pbca, lies 40 meV per atom below the crystal.", "The magnetic order is undecided, since no order with opposed spins was tried. DFT often gives a metal weak moments that the real one lacks, so this one's may not be real."]}, "run_times": {"this_property": ["r²SCAN+rVV10 single point with electric field gradients (3 atoms, 8,820 k-points, spin-polarised): 4.9 min on 16 vCPUs (Intel Xeon).", "r²SCAN+rVV10 single point with electric field gradients on a coarser k-mesh as a check (3 atoms, 3,564 k-points, spin-polarised): 5.9 min on 4 vCPUs (Intel Xeon).", "r²SCAN+rVV10 single point (3 atoms, 1,944 k-points, spin-polarised): 82 s on 16 vCPUs (Intel Xeon).", "Together these used 2.1 vCPU-hours."]}}